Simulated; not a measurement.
{"series": "On CrF₃(01-12) at its fivefold site, one Cr atom takes one acac after another", "what_changes": "their number", "about": "These values are gathered from the members' own records, and the series may have further members that aren't given here. A pair of members is compared in the methods that have both. The methods disagree on it if two put it in opposite orders, each by more than any stated margin, and it's otherwise too close to tell if one is within that margin. Signs are counted likewise. A percentage is null where the mean size is within the margin. Agreement between methods doesn't show that they're right.", "quantities": [{"quantity": "the energy to take up the last ligand from its acid, in eV", "methods_and_checks": ["A model of a step in thermal atomic layer etching. Materials and reagents are varied systematically, so this pair needn't be a known or workable etch. Each value is the energy of its equation's right side less the left, so a large positive one is a very unfavourable step. What isn't in square brackets is a gas. Each gas is the one written molecule, though some would condense or form dimers, as those of Al and Ga do strongly. Plane-wave PAW DFT, with no zero-point terms. Learned potentials proposed the structures, r²SCAN+rVV10 converged them, and any other method is a single point on those. RPBE has no dispersion term, so can put a state that dispersion binds, as it does a large adsorbed molecule, far too high. This sort missed our check against the temperatures at which chlorosilanes and TiCl₄ begin to etch fluoride powders, which tests only an order. Over 17 cases, the energy of an atom's whole removal from one flat face in r²SCAN+rVV10 put 28 of 38 like pairs (74%) in the measured order, where the mark was 75% and chance gives 50%. Those cases rest on seven slabs, and no other ligand or sort of surface was tested. With two or more ligands on the atom, one search alone can miss a far lower form. "], "members": [{"member": "1", "note": "[surface] + Hacac → [Cr with 1 acac] + HF. acac is acetylacetonate. HSE06-D3(BJ) and rev-vdW-DF2 are less sure here. Its own record lists a doubt.", "r²SCAN+rVV10": -1.57, "HSE06-D3(BJ)": -1.16, "rev-vdW-DF2": -1.36, "RPBE": -0.05, "ωB97M-V": -1.57}, {"member": "2", "note": "[Cr with 1 acac] + Hacac → [Cr with 2 acac] + HF. With 2 acac, 1 of the surface's own F has gone to a new site, and that state's energy includes this, on which the methods can differ much. acac is acetylacetonate. By a learned potential, the surface with 2 acac on its Cr atom and 2 F fewer is metastable by about 1.2 eV. HSE06-D3(BJ) and rev-vdW-DF2 are less sure here. Its own record lists a doubt.", "r²SCAN+rVV10": -0.52, "HSE06-D3(BJ)": -0.27, "rev-vdW-DF2": -0.29, "RPBE": 1.04}, {"member": "3", "note": "[Cr with 2 acac] + Hacac → [Cr with 3 acac] + HF. With 2 acac, 1 of the surface's own F has gone to a new site, and that state's energy includes this, on which the methods can differ much. With 3 acac, 1 of the surface's own F has gone to a new site, and that state's energy includes this, on which the methods can differ much. acac is acetylacetonate. By a learned potential, the surface with 2 acac on its Cr atom and 2 F fewer is metastable by about 1.2 eV. HSE06-D3(BJ) and rev-vdW-DF2 are less sure here. Its own record lists a doubt.", "r²SCAN+rVV10": 0.55, "HSE06-D3(BJ)": 1.15, "rev-vdW-DF2": 0.67}]}, {"quantity": "the energy for the atom to leave with its ligands, in eV", "methods_and_checks": ["A model of a step in thermal atomic layer etching. Materials and reagents are varied systematically, so this pair needn't be a known or workable etch. Each value is the energy of its equation's right side less the left, so a large positive one is a very unfavourable step. What isn't in square brackets is a gas. Each gas is the one written molecule, though some would condense or form dimers, as those of Al and Ga do strongly. Plane-wave PAW DFT, with no zero-point terms. Learned potentials proposed the structures, r²SCAN+rVV10 converged them, and any other method is a single point on those. RPBE has no dispersion term, so can put a state that dispersion binds, as it does a large adsorbed molecule, far too high. This sort missed our check against the temperatures at which chlorosilanes and TiCl₄ begin to etch fluoride powders, which tests only an order. Over 17 cases, the energy of an atom's whole removal from one flat face in r²SCAN+rVV10 put 28 of 38 like pairs (74%) in the measured order, where the mark was 75% and chance gives 50%. Those cases rest on seven slabs, and no other ligand or sort of surface was tested. With two or more ligands on the atom, one search alone can miss a far lower form. "], "members": [{"member": "1", "note": "[Cr with 1 acac] → [vacancy] + CrF₂(acac). In r²SCAN+rVV10 the vacancy can heal by 1.5 eV. HSE06-D3(BJ) and rev-vdW-DF2 are less sure here. Its own record lists a doubt. ", "r²SCAN+rVV10": 7.01, "HSE06-D3(BJ)": 6.34, "rev-vdW-DF2": 5.71, "RPBE": 2.88}, {"member": "2", "note": "[Cr with 2 acac] → [vacancy] + CrF(acac)₂. With 2 acac, 1 of the surface's own F has gone to a new site, and that state's energy includes this, on which the methods can differ much. By a learned potential, the surface with 2 acac on its Cr atom and 2 F fewer is metastable by about 1.2 eV. In r²SCAN+rVV10 the vacancy can heal by 1.5 eV. HSE06-D3(BJ) and rev-vdW-DF2 are less sure here. Its own record lists a doubt. ", "r²SCAN+rVV10": 6.68, "HSE06-D3(BJ)": 5.8, "rev-vdW-DF2": 5.33, "RPBE": 1.41}, {"member": "3", "note": "[Cr with 3 acac] → [vacancy] + Cr(acac)₃. With 3 acac, 1 of the surface's own F has gone to a new site, and that state's energy includes this, on which the methods can differ much. In r²SCAN+rVV10 the vacancy can heal by 1.5 eV. HSE06-D3(BJ) and rev-vdW-DF2 are less sure here. Its own record lists a doubt. ", "r²SCAN+rVV10": 5.29, "HSE06-D3(BJ)": 3.9, "rev-vdW-DF2": 3.9, "RPBE": -1.21}], "agreement": {"margin": 0.03, "all methods but RPBE": {"on_each_member's_sign": {"agree": 3, "disagree": 0}, "on_each_pair's_order": {"agree": 3, "disagree": 0}}, "all methods": {"on_each_member's_sign": {"agree": 2, "disagree": 1}, "on_each_pair's_order": {"agree": 3, "disagree": 0}}, "HSE06-D3(BJ) against r²SCAN+rVV10": {"on_each_member's_sign": {"agree": 3, "disagree": 0}, "on_each_pair's_order": {"agree": 3, "disagree": 0}, "mean_difference": -0.98, "mean_absolute_difference_as_percent_of_the_mean_size": 15.5, "mean_absolute_difference_in_changes_between_members_as_percent_of_their_mean_size": 41.9}, "rev-vdW-DF2 against r²SCAN+rVV10": {"on_each_member's_sign": {"agree": 3, "disagree": 0}, "on_each_pair's_order": {"agree": 3, "disagree": 0}, "mean_difference": -1.35, "mean_absolute_difference_as_percent_of_the_mean_size": 21.3, "mean_absolute_difference_in_changes_between_members_as_percent_of_their_mean_size": 5.2}, "RPBE against r²SCAN+rVV10": {"on_each_member's_sign": {"agree": 2, "disagree": 1}, "on_each_pair's_order": {"agree": 3, "disagree": 0}, "mean_difference": -5.3, "mean_absolute_difference_as_percent_of_the_mean_size": 83.8, "mean_absolute_difference_in_changes_between_members_as_percent_of_their_mean_size": 137.8}}}, {"quantity": "the energy of the whole removal from this site, in eV", "methods_and_checks": ["A model of a step in thermal atomic layer etching. Materials and reagents are varied systematically, so this pair needn't be a known or workable etch. Each value is the energy of its equation's right side less the left, so a large positive one is a very unfavourable step. What isn't in square brackets is a gas. Each gas is the one written molecule, though some would condense or form dimers, as those of Al and Ga do strongly. Plane-wave PAW DFT, with no zero-point terms. Learned potentials proposed the structures, r²SCAN+rVV10 converged them, and any other method is a single point on those. RPBE has no dispersion term, so can put a state that dispersion binds, as it does a large adsorbed molecule, far too high. This sort missed our check against the temperatures at which chlorosilanes and TiCl₄ begin to etch fluoride powders, which tests only an order. Over 17 cases, the energy of an atom's whole removal from one flat face in r²SCAN+rVV10 put 28 of 38 like pairs (74%) in the measured order, where the mark was 75% and chance gives 50%. Those cases rest on seven slabs, and no other ligand or sort of surface was tested. With two or more ligands on the atom, one search alone can miss a far lower form. "], "members": [{"member": "1", "note": "[surface] + Hacac → [vacancy] + CrF₂(acac) + HF. In r²SCAN+rVV10 the vacancy can heal by 1.5 eV. HSE06-D3(BJ) and rev-vdW-DF2 are less sure here. Its own record lists a doubt. ", "r²SCAN+rVV10": 5.45, "HSE06-D3(BJ)": 5.18, "rev-vdW-DF2": 4.34, "RPBE": 2.83}, {"member": "2", "note": "[surface] + 2 Hacac → [vacancy] + CrF(acac)₂ + 2 HF. In r²SCAN+rVV10 the vacancy can heal by 1.5 eV. HSE06-D3(BJ) and rev-vdW-DF2 are less sure here. Its own record lists a doubt. ", "r²SCAN+rVV10": 4.59, "HSE06-D3(BJ)": 4.37, "rev-vdW-DF2": 3.67, "RPBE": 2.41}, {"member": "3", "note": "[surface] + 3 Hacac → [vacancy] + Cr(acac)₃ + 3 HF. In r²SCAN+rVV10 the vacancy can heal by 1.5 eV. HSE06-D3(BJ) and rev-vdW-DF2 are less sure here. Its own record lists a doubt. ", "r²SCAN+rVV10": 3.76, "HSE06-D3(BJ)": 3.62, "rev-vdW-DF2": 2.91, "RPBE": 2.02}], "agreement": {"margin": 0.03, "all methods but RPBE": {"on_each_member's_sign": {"agree": 3, "disagree": 0}, "on_each_pair's_order": {"agree": 3, "disagree": 0}}, "all methods": {"on_each_member's_sign": {"agree": 3, "disagree": 0}, "on_each_pair's_order": {"agree": 3, "disagree": 0}}, "HSE06-D3(BJ) against r²SCAN+rVV10": {"on_each_member's_sign": {"agree": 3, "disagree": 0}, "on_each_pair's_order": {"agree": 3, "disagree": 0}, "mean_difference": -0.21, "mean_absolute_difference_as_percent_of_the_mean_size": 4.6, "mean_absolute_difference_in_changes_between_members_as_percent_of_their_mean_size": 7.7}, "rev-vdW-DF2 against r²SCAN+rVV10": {"on_each_member's_sign": {"agree": 3, "disagree": 0}, "on_each_pair's_order": {"agree": 3, "disagree": 0}, "mean_difference": -0.96, "mean_absolute_difference_as_percent_of_the_mean_size": 20.9, "mean_absolute_difference_in_changes_between_members_as_percent_of_their_mean_size": 15.4}, "RPBE against r²SCAN+rVV10": {"on_each_member's_sign": {"agree": 3, "disagree": 0}, "on_each_pair's_order": {"agree": 3, "disagree": 0}, "mean_difference": -2.18, "mean_absolute_difference_as_percent_of_the_mean_size": 47.4, "mean_absolute_difference_in_changes_between_members_as_percent_of_their_mean_size": 52.1}}}, {"quantity": "the energy of the whole removal from the bulk crystal, in eV", "methods_and_checks": ["A model of a step in thermal atomic layer etching. Materials and reagents are varied systematically, so this pair needn't be a known or workable etch. Each value is the energy of its equation's right side less the left, so a large positive one is a very unfavourable step. What isn't in square brackets is a gas. Each gas is the one written molecule, though some would condense or form dimers, as those of Al and Ga do strongly. Plane-wave PAW DFT, with no zero-point terms. Learned potentials proposed the structures, r²SCAN+rVV10 converged them, and any other method is a single point on those. RPBE has no dispersion term, so can put a state that dispersion binds, as it does a large adsorbed molecule, far too high. This sort missed our check against the temperatures at which chlorosilanes and TiCl₄ begin to etch fluoride powders, which tests only an order. Over 17 cases, the energy of an atom's whole removal from one flat face in r²SCAN+rVV10 put 28 of 38 like pairs (74%) in the measured order, where the mark was 75% and chance gives 50%. Those cases rest on seven slabs, and no other ligand or sort of surface was tested. With two or more ligands on the atom, one search alone can miss a far lower form. "], "members": [{"member": "1", "note": "[Cr's share of the crystal] + Hacac → CrF₂(acac) + HF. Its own record lists a doubt.", "r²SCAN+rVV10": 2.96, "HSE06-D3(BJ)": 2.68, "RPBE": 1.31, "ωB97M-V": 2.93}, {"member": "2", "note": "[Cr's share of the crystal] + 2 Hacac → CrF(acac)₂ + 2 HF. Its own record lists a doubt.", "r²SCAN+rVV10": 2.11, "HSE06-D3(BJ)": 1.87, "rev-vdW-DF2": 1.57, "RPBE": 0.89, "ωB97M-V": 2.06}, {"member": "3", "note": "[Cr's share of the crystal] + 3 Hacac → Cr(acac)₃ + 3 HF. HSE06-D3(BJ) is less sure here. Its own record lists a doubt.", "r²SCAN+rVV10": 1.27, "HSE06-D3(BJ)": 1.12, "rev-vdW-DF2": 0.81, "RPBE": 0.5, "ωB97M-V": 1.21}]}, {"quantity": "the energy to take up the last ligand from another reagent, in eV", "methods_and_checks": ["A model of a step in thermal atomic layer etching. Materials and reagents are varied systematically, so this pair needn't be a known or workable etch. Each value is the energy of its equation's right side less the left, so a large positive one is a very unfavourable step. What isn't in square brackets is a gas. Each gas is the one written molecule, though some would condense or form dimers, as those of Al and Ga do strongly. Plane-wave PAW DFT, with no zero-point terms. Learned potentials proposed the structures, r²SCAN+rVV10 converged them, and any other method is a single point on those. RPBE has no dispersion term, so can put a state that dispersion binds, as it does a large adsorbed molecule, far too high. This sort missed our check against the temperatures at which chlorosilanes and TiCl₄ begin to etch fluoride powders, which tests only an order. Over 17 cases, the energy of an atom's whole removal from one flat face in r²SCAN+rVV10 put 28 of 38 like pairs (74%) in the measured order, where the mark was 75% and chance gives 50%. Those cases rest on seven slabs, and no other ligand or sort of surface was tested. With two or more ligands on the atom, one search alone can miss a far lower form. "], "members": [{"member": "1", "note": "[surface] + Sn(acac)₂ → [Cr with 1 acac] + SnF(acac). HSE06-D3(BJ) and rev-vdW-DF2 are less sure here. Its own record lists a doubt.", "r²SCAN+rVV10": -1.79, "HSE06-D3(BJ)": -1.39, "rev-vdW-DF2": -1.62, "RPBE": -0.61, "ωB97M-V": -1.72}, {"member": "2", "note": "[Cr with 1 acac] + Sn(acac)₂ → [Cr with 2 acac] + SnF(acac). With 2 acac, 1 of the surface's own F has gone to a new site, and that state's energy includes this, on which the methods can differ much. By a learned potential, the surface with 2 acac on its Cr atom and 2 F fewer is metastable by about 1.2 eV. HSE06-D3(BJ) and rev-vdW-DF2 are less sure here. Its own record lists a doubt.", "r²SCAN+rVV10": -0.74, "HSE06-D3(BJ)": -0.5, "rev-vdW-DF2": -0.55, "RPBE": 0.48}, {"member": "3", "note": "[Cr with 2 acac] + Sn(acac)₂ → [Cr with 3 acac] + SnF(acac). With 2 acac, 1 of the surface's own F has gone to a new site, and that state's energy includes this, on which the methods can differ much. With 3 acac, 1 of the surface's own F has gone to a new site, and that state's energy includes this, on which the methods can differ much. By a learned potential, the surface with 2 acac on its Cr atom and 2 F fewer is metastable by about 1.2 eV. HSE06-D3(BJ) and rev-vdW-DF2 are less sure here. Its own record lists a doubt.", "r²SCAN+rVV10": 0.32, "HSE06-D3(BJ)": 0.92, "rev-vdW-DF2": 0.41}]}, {"quantity": "the energy of the whole removal from this site by that reagent, in eV", "methods_and_checks": ["A model of a step in thermal atomic layer etching. Materials and reagents are varied systematically, so this pair needn't be a known or workable etch. Each value is the energy of its equation's right side less the left, so a large positive one is a very unfavourable step. What isn't in square brackets is a gas. Each gas is the one written molecule, though some would condense or form dimers, as those of Al and Ga do strongly. Plane-wave PAW DFT, with no zero-point terms. Learned potentials proposed the structures, r²SCAN+rVV10 converged them, and any other method is a single point on those. RPBE has no dispersion term, so can put a state that dispersion binds, as it does a large adsorbed molecule, far too high. This sort missed our check against the temperatures at which chlorosilanes and TiCl₄ begin to etch fluoride powders, which tests only an order. Over 17 cases, the energy of an atom's whole removal from one flat face in r²SCAN+rVV10 put 28 of 38 like pairs (74%) in the measured order, where the mark was 75% and chance gives 50%. Those cases rest on seven slabs, and no other ligand or sort of surface was tested. With two or more ligands on the atom, one search alone can miss a far lower form. "], "members": [{"member": "1", "note": "[surface] + Sn(acac)₂ → [vacancy] + CrF₂(acac) + SnF(acac). In r²SCAN+rVV10 the vacancy can heal by 1.5 eV. HSE06-D3(BJ) and rev-vdW-DF2 are less sure here. Its own record lists a doubt. ", "r²SCAN+rVV10": 5.22, "HSE06-D3(BJ)": 4.95, "rev-vdW-DF2": 4.08, "RPBE": 2.27}, {"member": "2", "note": "[surface] + 2 Sn(acac)₂ → [vacancy] + CrF(acac)₂ + 2 SnF(acac). In r²SCAN+rVV10 the vacancy can heal by 1.5 eV. HSE06-D3(BJ) and rev-vdW-DF2 are less sure here. Its own record lists a doubt. ", "r²SCAN+rVV10": 4.14, "HSE06-D3(BJ)": 3.91, "rev-vdW-DF2": 3.15, "RPBE": 1.28}, {"member": "3", "note": "[surface] + 3 Sn(acac)₂ → [vacancy] + Cr(acac)₃ + 3 SnF(acac). In r²SCAN+rVV10 the vacancy can heal by 1.5 eV. HSE06-D3(BJ) and rev-vdW-DF2 are less sure here. Its own record lists a doubt. ", "r²SCAN+rVV10": 3.07, "HSE06-D3(BJ)": 2.94, "rev-vdW-DF2": 2.12, "RPBE": 0.32}], "agreement": {"margin": 0.03, "all methods but RPBE": {"on_each_member's_sign": {"agree": 3, "disagree": 0}, "on_each_pair's_order": {"agree": 3, "disagree": 0}}, "all methods": {"on_each_member's_sign": {"agree": 3, "disagree": 0}, "on_each_pair's_order": {"agree": 3, "disagree": 0}}, "HSE06-D3(BJ) against r²SCAN+rVV10": {"on_each_member's_sign": {"agree": 3, "disagree": 0}, "on_each_pair's_order": {"agree": 3, "disagree": 0}, "mean_difference": -0.21, "mean_absolute_difference_as_percent_of_the_mean_size": 5.1, "mean_absolute_difference_in_changes_between_members_as_percent_of_their_mean_size": 6.5}, "rev-vdW-DF2 against r²SCAN+rVV10": {"on_each_member's_sign": {"agree": 3, "disagree": 0}, "on_each_pair's_order": {"agree": 3, "disagree": 0}, "mean_difference": -1.03, "mean_absolute_difference_as_percent_of_the_mean_size": 24.8, "mean_absolute_difference_in_changes_between_members_as_percent_of_their_mean_size": 8.8}, "RPBE against r²SCAN+rVV10": {"on_each_member's_sign": {"agree": 3, "disagree": 0}, "on_each_pair's_order": {"agree": 3, "disagree": 0}, "mean_difference": -2.85, "mean_absolute_difference_as_percent_of_the_mean_size": 68.9, "mean_absolute_difference_in_changes_between_members_as_percent_of_their_mean_size": 9.3}}}]}